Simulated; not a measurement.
{"series": "Binding of L, with a charge of −2, to give Al(III) with 1 × L, at a net charge of +1", "what_changes": "the ligand L", "about": "These values are gathered from the members' own records, and the series may have further members that aren't given here. A pair of members is compared in the methods that have both. The methods disagree on it if two put it in opposite orders, each by more than any stated margin, and it's otherwise too close to tell if one is within that margin. Signs are counted likewise. A percentage is null where the mean size is within the margin. Agreement between methods doesn't show that they're right.", "quantities": [{"quantity": "log₁₀ K of binding, with 12 outer waters", "methods_and_checks": ["Single points in def2-TZVPD and SMD water, with any CCSD(T) in a local approximation (DLPNO) and near its basis limit, on B3LYP-D4's structures and vibrations of the lowest forms that a learned potential proposed, at 25 °C. Any CCSD(T) has ωB97M-V's outer waters. All methods share their arrangements, which scatter by about 6 kJ/mol a solute, so small differences between members may be chance. Against 553 binding constants that were measured, or follow from measured constants, ωB97M-V's values with 12 outer waters were 2.5 powers of ten off on average (50% of their mean size), with a mean error of +1.8. The other methods' average misses were: PBE0-D3(BJ) 3.3, r²SCAN-D4 2.9, CCSD(T) 2.5 (on 131). Between like-charged cases that differ only in the ion or the ligand, the 2741 changes were off by 67% of their measured mean size, and 92% of the 1754 of a power of ten or more had the right sign. Within one oxidation state, the 2708 changes were off by 67% of their measured mean size, and 92% of the 1736 of a power of ten or more had the right sign. The check of ωB97M-V, whose marks were 2 powers of ten, 50% and 85%, was missed."], "members": [{"member": "1-hydroxyethane-1,1-diphosphonate, as C₂H₆O₇P₂²⁻", "note": "[Al(H₂O)₆]³⁺ + C₂H₆O₇P₂²⁻ ⇌ [Al(C₂H₆O₇P₂)(H₂O)₅]⁺ + H₂O.", "ωB97M-V": 8.0, "PBE0-D3(BJ)": 8.9, "r²SCAN-D4": 7.9}, {"member": "L-aspartate, as C₄H₅NO₄²⁻", "note": "[Al(H₂O)₆]³⁺ + C₄H₅NO₄²⁻ ⇌ [Al(C₄H₅NO₄)(H₂O)₃]⁺ + 3 H₂O.", "ωB97M-V": 12.2, "PBE0-D3(BJ)": 14.5, "r²SCAN-D4": 12.4, "CCSD(T)": 13.8}, {"member": "L-glutamate, as C₅H₇NO₄²⁻", "note": "[Al(H₂O)₆]³⁺ + C₅H₇NO₄²⁻ ⇌ [Al(C₅H₈NO₄)(OH)(H₂O)₄]⁺ + H₂O.", "ωB97M-V": 9.5, "PBE0-D3(BJ)": 11.1, "r²SCAN-D4": 10.3}, {"member": "L-tartrate, as C₄H₄O₆²⁻", "note": "[Al(H₂O)₆]³⁺ + C₄H₄O₆²⁻ ⇌ [Al(C₄H₄O₆)(H₂O)₄]⁺ + 2 H₂O.", "ωB97M-V": 7.0, "PBE0-D3(BJ)": 8.5, "r²SCAN-D4": 7.2, "CCSD(T)": 8.2}, {"member": "carbonate, as CO₃²⁻", "note": "[Al(H₂O)₆]³⁺ + CO₃²⁻ ⇌ [Al(HCO₃)(OH)(H₂O)₄]⁺ + H₂O.", "ωB97M-V": 9.4, "PBE0-D3(BJ)": 10.0, "r²SCAN-D4": 9.1, "CCSD(T)": 10.6}, {"member": "catecholate, as C₆H₄O₂²⁻", "note": "[Al(H₂O)₆]³⁺ + C₆H₄O₂²⁻ ⇌ [Al(C₆H₄O₂)(H₂O)₄]⁺ + 2 H₂O.", "ωB97M-V": 20.5, "PBE0-D3(BJ)": 19.6, "r²SCAN-D4": 17.8, "CCSD(T)": 20.1}, {"member": "dipicolinate, as C₇H₃NO₄²⁻", "note": "[Al(H₂O)₆]³⁺ + C₇H₃NO₄²⁻ ⇌ [Al(C₇H₃NO₄)(H₂O)₃]⁺ + 3 H₂O. Its record lists a doubt.", "ωB97M-V": 11.4, "PBE0-D3(BJ)": 14.6, "r²SCAN-D4": 12.3, "CCSD(T)": 12.6}, {"member": "iminodiacetate, as C₄H₅NO₄²⁻", "note": "[Al(H₂O)₆]³⁺ + C₄H₅NO₄²⁻ ⇌ [Al(C₄H₅NO₄)(H₂O)₃]⁺ + 3 H₂O. Its record lists a doubt.", "ωB97M-V": 13.7, "PBE0-D3(BJ)": 15.0, "r²SCAN-D4": 13.2, "CCSD(T)": 15.5}, {"member": "maleate, as C₄H₂O₄²⁻", "note": "[Al(H₂O)₆]³⁺ + C₄H₂O₄²⁻ ⇌ [Al(C₄H₂O₄)(H₂O)₄]⁺ + 2 H₂O.", "ωB97M-V": 6.9, "PBE0-D3(BJ)": 7.3, "r²SCAN-D4": 6.6, "CCSD(T)": 8.3}, {"member": "malonate, as C₃H₂O₄²⁻", "note": "[Al(H₂O)₆]³⁺ + C₃H₂O₄²⁻ ⇌ [Al(C₃H₂O₄)(H₂O)₄]⁺ + 2 H₂O.", "ωB97M-V": 10.9, "PBE0-D3(BJ)": 12.9, "r²SCAN-D4": 11.3, "CCSD(T)": 12.3}, {"member": "oxalate, as C₂O₄²⁻", "note": "[Al(H₂O)₆]³⁺ + C₂O₄²⁻ ⇌ [Al(C₂O₄)(H₂O)₄]⁺ + 2 H₂O.", "ωB97M-V": 12.1, "PBE0-D3(BJ)": 13.2, "r²SCAN-D4": 12.4, "CCSD(T)": 13.9}, {"member": "phthalate, as C₈H₄O₄²⁻", "note": "[Al(H₂O)₆]³⁺ + C₈H₄O₄²⁻ ⇌ [Al(C₈H₄O₄)(H₂O)₄]⁺ + 2 H₂O.", "ωB97M-V": 6.1, "PBE0-D3(BJ)": 6.9, "r²SCAN-D4": 5.9, "CCSD(T)": 6.9}, {"member": "pyrophosphate, as H₂P₂O₇²⁻", "note": "[Al(H₂O)₆]³⁺ + H₂P₂O₇²⁻ ⇌ [Al(H₂P₂O₇)(H₂O)₅]⁺ + H₂O.", "ωB97M-V": 3.3, "PBE0-D3(BJ)": 3.8, "r²SCAN-D4": 3.0, "CCSD(T)": 2.9}, {"member": "salicylate, as C₇H₄O₃²⁻", "note": "[Al(H₂O)₆]³⁺ + C₇H₄O₃²⁻ ⇌ [Al(C₇H₄O₃)(H₂O)₄]⁺ + 2 H₂O.", "ωB97M-V": 16.2, "PBE0-D3(BJ)": 16.6, "r²SCAN-D4": 15.6, "CCSD(T)": 16.7}, {"member": "succinate, as C₄H₄O₄²⁻", "note": "[Al(H₂O)₆]³⁺ + C₄H₄O₄²⁻ ⇌ [Al(C₄H₄O₄)(H₂O)₅]⁺ + H₂O.", "ωB97M-V": 6.2, "PBE0-D3(BJ)": 6.8, "r²SCAN-D4": 5.9, "CCSD(T)": 5.6}, {"member": "sulfate, as SO₄²⁻", "note": "[Al(H₂O)₆]³⁺ + SO₄²⁻ ⇌ [Al(SO₄)(H₂O)₅]⁺ + H₂O.", "ωB97M-V": 4.3, "PBE0-D3(BJ)": 6.5, "r²SCAN-D4": 5.2, "CCSD(T)": 5.1}, {"member": "sulfite, as SO₃²⁻", "note": "[Al(H₂O)₆]³⁺ + SO₃²⁻ ⇌ [Al(SO₃)(H₂O)₅]⁺ + H₂O.", "ωB97M-V": 8.9, "PBE0-D3(BJ)": 10.5, "r²SCAN-D4": 9.1}], "agreement": {"margin": 0.5, "all methods": {"on_each_member's_sign": {"agree": 17, "disagree": 0}, "on_each_pair's_order": {"agree": 120, "disagree": 1, "too_close_to_tell": 15}}, "PBE0-D3(BJ) against ωB97M-V": {"on_each_member's_sign": {"agree": 17, "disagree": 0}, "on_each_pair's_order": {"agree": 120, "disagree": 1, "too_close_to_tell": 15}, "mean_difference": 1.18, "mean_absolute_difference_as_percent_of_the_mean_size": 13.1, "mean_absolute_difference_in_changes_between_members_as_percent_of_their_mean_size": 21.7}, "r²SCAN-D4 against ωB97M-V": {"on_each_member's_sign": {"agree": 17, "disagree": 0}, "on_each_pair's_order": {"agree": 128, "disagree": 0, "too_close_to_tell": 8}, "mean_difference": -0.0824, "mean_absolute_difference_as_percent_of_the_mean_size": 5.5, "mean_absolute_difference_in_changes_between_members_as_percent_of_their_mean_size": 16.6}, "CCSD(T) against ωB97M-V": {"on_each_member's_sign": {"agree": 14, "disagree": 0}, "on_each_pair's_order": {"agree": 86, "disagree": 0, "too_close_to_tell": 5}, "mean_difference": 0.879, "mean_absolute_difference_as_percent_of_the_mean_size": 10.8, "mean_absolute_difference_in_changes_between_members_as_percent_of_their_mean_size": 16.6}}}, {"quantity": "log₁₀ K of binding, with no outer waters", "methods_and_checks": ["Single points in def2-TZVPD and SMD water, with any CCSD(T) in a local approximation (DLPNO) and near its basis limit, on B3LYP-D4's structures and vibrations of the lowest forms that a learned potential proposed, at 25 °C. Each species' form was chosen by ωB97M-V, allowing for outer waters, and so needn't be its lowest without them, or in another method. Against 553 binding constants that were measured, or follow from measured constants, ωB97M-V's values with no outer waters were 9.3 powers of ten off on average (185% of their mean size), with a mean error of +9.3. The other methods' average misses were: PBE0-D3(BJ) 10.0, r²SCAN-D4 10.1, LC-ωPBE-D3(BJ) 10.4, CCSD(T) 9.1 (on 188). Between like-charged cases that differ only in the ion or the ligand, the 2741 changes were off by 121% of their measured mean size, and 93% of the 1754 of a power of ten or more had the right sign. Within one oxidation state, the 2708 changes were off by 120% of their measured mean size, and 93% of the 1736 of a power of ten or more had the right sign. The check of ωB97M-V, whose marks were 2 powers of ten, 50% and 85%, was missed."], "members": [{"member": "1-hydroxyethane-1,1-diphosphonate, as C₂H₆O₇P₂²⁻", "note": "[Al(H₂O)₆]³⁺ + C₂H₆O₇P₂²⁻ ⇌ [Al(C₂H₆O₇P₂)(H₂O)₅]⁺ + H₂O.", "ωB97M-V": 21.1, "PBE0-D3(BJ)": 23.0, "r²SCAN-D4": 22.2, "LC-ωPBE-D3(BJ)": 22.3}, {"member": "L-aspartate, as C₄H₅NO₄²⁻", "note": "[Al(H₂O)₆]³⁺ + C₄H₅NO₄²⁻ ⇌ [Al(C₄H₅NO₄)(H₂O)₃]⁺ + 3 H₂O.", "ωB97M-V": 31.4, "PBE0-D3(BJ)": 32.5, "r²SCAN-D4": 30.7, "LC-ωPBE-D3(BJ)": 33.6, "CCSD(T)": 33.0}, {"member": "L-glutamate, as C₅H₇NO₄²⁻", "note": "[Al(H₂O)₆]³⁺ + C₅H₇NO₄²⁻ ⇌ [Al(C₅H₈NO₄)(OH)(H₂O)₄]⁺ + H₂O.", "ωB97M-V": 26.9, "PBE0-D3(BJ)": 28.9, "r²SCAN-D4": 29.3, "LC-ωPBE-D3(BJ)": 27.6}, {"member": "L-tartrate, as C₄H₄O₆²⁻", "note": "[Al(H₂O)₆]³⁺ + C₄H₄O₆²⁻ ⇌ [Al(C₄H₄O₆)(H₂O)₄]⁺ + 2 H₂O.", "ωB97M-V": 19.7, "PBE0-D3(BJ)": 20.3, "r²SCAN-D4": 19.5, "LC-ωPBE-D3(BJ)": 20.3, "CCSD(T)": 20.8}, {"member": "carbonate, as CO₃²⁻", "note": "[Al(H₂O)₆]³⁺ + CO₃²⁻ ⇌ [Al(HCO₃)(OH)(H₂O)₄]⁺ + H₂O.", "ωB97M-V": 29.5, "PBE0-D3(BJ)": 29.9, "r²SCAN-D4": 30.4, "LC-ωPBE-D3(BJ)": 28.9, "CCSD(T)": 30.6}, {"member": "catecholate, as C₆H₄O₂²⁻", "note": "[Al(H₂O)₆]³⁺ + C₆H₄O₂²⁻ ⇌ [Al(C₆H₄O₂)(H₂O)₄]⁺ + 2 H₂O.", "ωB97M-V": 41.8, "PBE0-D3(BJ)": 41.0, "r²SCAN-D4": 40.0, "LC-ωPBE-D3(BJ)": 42.4, "CCSD(T)": 41.4}, {"member": "dipicolinate, as C₇H₃NO₄²⁻", "note": "[Al(H₂O)₆]³⁺ + C₇H₃NO₄²⁻ ⇌ [Al(C₇H₃NO₄)(H₂O)₃]⁺ + 3 H₂O. Its record lists a doubt.", "ωB97M-V": 28.0, "PBE0-D3(BJ)": 29.1, "r²SCAN-D4": 27.8, "LC-ωPBE-D3(BJ)": 30.0, "CCSD(T)": 29.2}, {"member": "iminodiacetate, as C₄H₅NO₄²⁻", "note": "[Al(H₂O)₆]³⁺ + C₄H₅NO₄²⁻ ⇌ [Al(C₄H₅NO₄)(H₂O)₃]⁺ + 3 H₂O. Its record lists a doubt.", "ωB97M-V": 30.3, "PBE0-D3(BJ)": 31.1, "r²SCAN-D4": 29.2, "LC-ωPBE-D3(BJ)": 32.4, "CCSD(T)": 32.1}, {"member": "maleate, as C₄H₂O₄²⁻", "note": "[Al(H₂O)₆]³⁺ + C₄H₂O₄²⁻ ⇌ [Al(C₄H₂O₄)(H₂O)₄]⁺ + 2 H₂O.", "ωB97M-V": 21.6, "PBE0-D3(BJ)": 21.8, "r²SCAN-D4": 21.1, "LC-ωPBE-D3(BJ)": 21.9, "CCSD(T)": 22.9}, {"member": "malonate, as C₃H₂O₄²⁻", "note": "[Al(H₂O)₆]³⁺ + C₃H₂O₄²⁻ ⇌ [Al(C₃H₂O₄)(H₂O)₄]⁺ + 2 H₂O.", "ωB97M-V": 25.5, "PBE0-D3(BJ)": 25.8, "r²SCAN-D4": 25.3, "LC-ωPBE-D3(BJ)": 25.9, "CCSD(T)": 27.0}, {"member": "oxalate, as C₂O₄²⁻", "note": "[Al(H₂O)₆]³⁺ + C₂O₄²⁻ ⇌ [Al(C₂O₄)(H₂O)₄]⁺ + 2 H₂O.", "ωB97M-V": 23.8, "PBE0-D3(BJ)": 23.5, "r²SCAN-D4": 23.2, "LC-ωPBE-D3(BJ)": 24.0, "CCSD(T)": 25.6}, {"member": "phthalate, as C₈H₄O₄²⁻", "note": "[Al(H₂O)₆]³⁺ + C₈H₄O₄²⁻ ⇌ [Al(C₈H₄O₄)(H₂O)₄]⁺ + 2 H₂O.", "ωB97M-V": 21.4, "PBE0-D3(BJ)": 21.8, "r²SCAN-D4": 20.7, "LC-ωPBE-D3(BJ)": 22.0, "CCSD(T)": 22.1}, {"member": "pyrophosphate, as H₂P₂O₇²⁻", "note": "[Al(H₂O)₆]³⁺ + H₂P₂O₇²⁻ ⇌ [Al(H₂P₂O₇)(H₂O)₅]⁺ + H₂O.", "ωB97M-V": 17.8, "PBE0-D3(BJ)": 19.1, "r²SCAN-D4": 18.8, "LC-ωPBE-D3(BJ)": 18.5, "CCSD(T)": 17.4}, {"member": "salicylate, as C₇H₄O₃²⁻", "note": "[Al(H₂O)₆]³⁺ + C₇H₄O₃²⁻ ⇌ [Al(C₇H₄O₃)(H₂O)₄]⁺ + 2 H₂O.", "ωB97M-V": 34.7, "PBE0-D3(BJ)": 34.8, "r²SCAN-D4": 34.1, "LC-ωPBE-D3(BJ)": 35.0, "CCSD(T)": 35.1}, {"member": "succinate, as C₄H₄O₄²⁻", "note": "[Al(H₂O)₆]³⁺ + C₄H₄O₄²⁻ ⇌ [Al(C₄H₄O₄)(H₂O)₅]⁺ + H₂O.", "ωB97M-V": 21.5, "PBE0-D3(BJ)": 22.5, "r²SCAN-D4": 22.9, "LC-ωPBE-D3(BJ)": 21.3, "CCSD(T)": 20.9}, {"member": "sulfate, as SO₄²⁻", "note": "[Al(H₂O)₆]³⁺ + SO₄²⁻ ⇌ [Al(SO₄)(H₂O)₅]⁺ + H₂O.", "ωB97M-V": 17.2, "PBE0-D3(BJ)": 18.4, "r²SCAN-D4": 18.6, "LC-ωPBE-D3(BJ)": 17.6, "CCSD(T)": 18.0}, {"member": "sulfite, as SO₃²⁻", "note": "[Al(H₂O)₆]³⁺ + SO₃²⁻ ⇌ [Al(HSO₃)(OH)(H₂O)₄]⁺ + H₂O.", "ωB97M-V": 25.6, "PBE0-D3(BJ)": 26.6, "r²SCAN-D4": 26.7, "LC-ωPBE-D3(BJ)": 25.9, "CCSD(T)": 25.3}], "agreement": {"margin": 0.5, "all methods": {"on_each_member's_sign": {"agree": 17, "disagree": 0}, "on_each_pair's_order": {"agree": 119, "disagree": 8, "too_close_to_tell": 9}}, "PBE0-D3(BJ) against ωB97M-V": {"on_each_member's_sign": {"agree": 17, "disagree": 0}, "on_each_pair's_order": {"agree": 127, "disagree": 0, "too_close_to_tell": 9}, "mean_difference": 0.724, "mean_absolute_difference_as_percent_of_the_mean_size": 3.3, "mean_absolute_difference_in_changes_between_members_as_percent_of_their_mean_size": 11.5}, "r²SCAN-D4 against ωB97M-V": {"on_each_member's_sign": {"agree": 17, "disagree": 0}, "on_each_pair's_order": {"agree": 123, "disagree": 2, "too_close_to_tell": 11}, "mean_difference": 0.159, "mean_absolute_difference_as_percent_of_the_mean_size": 3.6, "mean_absolute_difference_in_changes_between_members_as_percent_of_their_mean_size": 17.6}, "LC-ωPBE-D3(BJ) against ωB97M-V": {"on_each_member's_sign": {"agree": 17, "disagree": 0}, "on_each_pair's_order": {"agree": 128, "disagree": 1, "too_close_to_tell": 7}, "mean_difference": 0.694, "mean_absolute_difference_as_percent_of_the_mean_size": 3.1, "mean_absolute_difference_in_changes_between_members_as_percent_of_their_mean_size": 11.5}, "CCSD(T) against ωB97M-V": {"on_each_member's_sign": {"agree": 15, "disagree": 0}, "on_each_pair's_order": {"agree": 98, "disagree": 1, "too_close_to_tell": 6}, "mean_difference": 0.773, "mean_absolute_difference_as_percent_of_the_mean_size": 3.8, "mean_absolute_difference_in_changes_between_members_as_percent_of_their_mean_size": 12.6}}}, {"quantity": "the product's shortest bond from the centre to that ligand, in Å", "methods_and_checks": ["B3LYP-D4 in C-PCM water, with no outer waters. Each species' form was chosen by ωB97M-V, allowing for outer waters, and so needn't be its lowest without them, or in another method."], "members": [{"member": "1-hydroxyethane-1,1-diphosphonate, as C₂H₆O₇P₂²⁻", "note": "In [Al(C₂H₆O₇P₂)(H₂O)₅]⁺.", "B3LYP-D4": 1.815}, {"member": "L-aspartate, as C₄H₅NO₄²⁻", "note": "In [Al(C₄H₅NO₄)(H₂O)₃]⁺.", "B3LYP-D4": 1.847}, {"member": "L-glutamate, as C₅H₇NO₄²⁻", "note": "In [Al(C₅H₈NO₄)(OH)(H₂O)₄]⁺.", "B3LYP-D4": 1.914}, {"member": "L-tartrate, as C₄H₄O₆²⁻", "note": "In [Al(C₄H₄O₆)(H₂O)₄]⁺.", "B3LYP-D4": 1.815}, {"member": "carbonate, as CO₃²⁻", "note": "In [Al(HCO₃)(OH)(H₂O)₄]⁺.", "B3LYP-D4": 1.877}, {"member": "catecholate, as C₆H₄O₂²⁻", "note": "In [Al(C₆H₄O₂)(H₂O)₄]⁺.", "B3LYP-D4": 1.826}, {"member": "dipicolinate, as C₇H₃NO₄²⁻", "note": "In [Al(C₇H₃NO₄)(H₂O)₃]⁺.", "B3LYP-D4": 1.896}, {"member": "iminodiacetate, as C₄H₅NO₄²⁻", "note": "In [Al(C₄H₅NO₄)(H₂O)₃]⁺.", "B3LYP-D4": 1.845}, {"member": "maleate, as C₄H₂O₄²⁻", "note": "In [Al(C₄H₂O₄)(H₂O)₄]⁺.", "B3LYP-D4": 1.82}, {"member": "malonate, as C₃H₂O₄²⁻", "note": "In [Al(C₃H₂O₄)(H₂O)₄]⁺.", "B3LYP-D4": 1.828}, {"member": "oxalate, as C₂O₄²⁻", "note": "In [Al(C₂O₄)(H₂O)₄]⁺.", "B3LYP-D4": 1.859}, {"member": "phthalate, as C₈H₄O₄²⁻", "note": "In [Al(C₈H₄O₄)(H₂O)₄]⁺.", "B3LYP-D4": 1.822}, {"member": "pyrophosphate, as H₂P₂O₇²⁻", "note": "In [Al(H₂P₂O₇)(H₂O)₅]⁺.", "B3LYP-D4": 1.832}, {"member": "salicylate, as C₇H₄O₃²⁻", "note": "In [Al(C₇H₄O₃)(H₂O)₄]⁺.", "B3LYP-D4": 1.795}, {"member": "succinate, as C₄H₄O₄²⁻", "note": "In [Al(C₄H₄O₄)(H₂O)₅]⁺.", "B3LYP-D4": 1.837}, {"member": "sulfate, as SO₄²⁻", "note": "In [Al(SO₄)(H₂O)₅]⁺.", "B3LYP-D4": 1.842}, {"member": "sulfite, as SO₃²⁻", "note": "In [Al(HSO₃)(OH)(H₂O)₄]⁺.", "B3LYP-D4": 1.881}]}]}